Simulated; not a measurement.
{"formula": "CaCr(CO3)2", "space_group": "P-1", "property": "electronic permittivity and Born charges", "method": {"name": "HSE06 perturbation theory, with the ions held, on the structure from r²SCAN+U (U = 1 eV on Cr), in its magnetic order", "program": "dft", "known_error": "In our tests of HSE06 on 15 magnetic insulators, beside four in which it gave no value or didn't finish, the electronic permittivity was typically 6% from the measured one, and no crystal's mean error was much over 10%, except in two compounds of Eu, whose values were 20 and 51% too high."}, "notes": ["The indices and the reflectance, at normal incidence, hold well below the gap and above the vibrations, and the polarisability is by Clausius and Mossotti's relation. A single permittivity is a mean over directions, and the single index and the reflectance follow from the mean electronic permittivity. The principal indices are listed lowest first, and the birefringence is their spread.", "Tensors have x along a and y in the plane of a and b, and a Born tensor is that of the atom at its site's listed position, with a row for each direction of the field. An element's sites are numbered in the structure's order.", "The structure's stability wasn't tested in HSE06.", "The remaining notes are on the crystal's structure and ground state.", "In our tests on oxides, the gap in r²SCAN with a U missed measured ones by 0.5 eV on average, and was about as often too wide as too narrow.", "r²SCAN+U can choose the wrong magnetic order, or give one to a crystal that really has none."], "structure": {"cell": {"a": 4.719, "b": 4.952, "c": 5.954, "alpha": 91.68, "beta": 110.49, "gamma": 117.64}, "sites": [["Ca", "1a", 0, 0, 0], ["Cr", "1g", 0, 0.5, 0.5], ["C", "2i", 0.5014, 0.7264, 0.2636], ["O", "2i", 0.2381, 0.4813, 0.2745], ["O", "2i", 0.234, 0.2949, 0.7341], ["O", "2i", 0.4998, 0.0205, 0.757]], "relaxed_in": "r²SCAN+U (U = 1 eV on Cr)", "starting_structure": "a calculated one from the Alexandria database"}, "values": {"electronic_permittivity": 2.86, "refractive_index": 1.69, "principal_refractive_indices": [1.552, 1.746, 1.764], "birefringence": 0.211, "reflectance_below_the_gap": 0.066, "electronic_polarisability_Å3_per_formula_unit": 10.3, "electronic_permittivity_tensor": [[3.07, -0.03, 0.01], [-0.03, 3.08, -0.07], [0.01, -0.07, 2.42]], "born_charges_e": [{"site": "Ca", "mean": 2.52, "tensor": [[2.45, 0.14, 0.03], [-0.2, 2.54, -0.06], [0.02, -0.03, 2.56]]}, {"site": "Cr", "mean": 2.26, "tensor": [[2.58, -0.32, 0.02], [0.11, 2.16, -0.18], [-0.03, -0.2, 2.03]]}, {"site": "C", "mean": 2.38, "tensor": [[3.35, 0.13, 0.01], [-0.22, 3.37, -0.27], [0.09, -0.3, 0.41]]}, {"site": "O1", "mean": -1.6, "tensor": [[-1.75, -0.71, 0.31], [-0.68, -2.13, 0.01], [0.25, 0, -0.91]]}, {"site": "O2", "mean": -1.58, "tensor": [[-2.6, 0.18, -0.11], [0.33, -1.24, 0.32], [-0.1, 0.29, -0.91]]}, {"site": "O3", "mean": -1.58, "tensor": [[-1.52, 0.49, -0.24], [0.62, -2.35, 0.06], [-0.24, 0.13, -0.88]]}]}, "ground_state": {"method": "r²SCAN+U", "program": "dft", "energy_above_hull_meV_per_atom": 74, "magnetic_order": "antiferromagnetic"}, "run_times": {"this_property": ["HSE06 single point (20 atoms, 24 k-points, spin-polarised): 2.9 min on 16 vCPUs (Intel Xeon).", "HSE06 DFPT permittivity and Born charges with their ground state (20 atoms, 24 k-points, further k-points of its own for the field's response, spin-polarised): 4.5 min on 32 vCPUs (Intel Xeon).", "Together these used 3.2 vCPU-hours."]}}